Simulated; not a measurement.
{"material": "amorphous SiO₂/largely crystalline HfO₂ with an oxide layer of 75% Ce and 25% Eu", "family": "dipole layers between amorphous silica and largely crystalline hafnia", "design": {"dopant": "Eu", "codopant": "Ce", "share": 75}, "added_cations_1e14_per_cm2": {"Ce": 5.44, "Eu": 1.81}, "method": "Learned potentials made this structure. NEP89 quenched the two films, and PET-MAD relaxed them, and then, with every mass set to 25 u, melted the middle of the stack at 5000 K, held it at 3200 K for 4.5 ps, cooled it to 1400 K in 9 ps and then to 100 K, and relaxed it. r²SCAN in VASP at 420 eV (PAW, Γ point, dipole correction) then relaxed it for up to 12 steps, towards 0.12 eV/Å. Atoms tagged 0 stayed where the potentials put them, and those tagged 2 moved as one body. A threshold shift is the vacuum step of a blank, which is the same stack with a layer of HfO₂, less this stack's. The learned potential is poor for open 4f shells, so it melted Y in place of Eu, and only the DFT relaxation tells the two apart. There Eu is trivalent, with its 4f electrons held in the core, so their levels are left out of the gap. Our DFT code has no PAW file of Eu, Gd or Yb with 4f in the core, so VASP calculated these cells. The undoped ones are our DFT code's.", "check_against_measurements": "This method missed its check: for six elements, differences between mean shifts were 0.32 V off, where 0.25 was allowed and predicting no change gives 0.44. That supports a large change's direction, and not its size. The other quantities are unchecked. No measured shift was compared for Ce. No measured shift was compared for Eu.", "limits": "There is no silicon channel, gate metal or fixed charge, and the layer was put at the interface by hand. The potentials have no explicit long-range electrostatics. PET-MAD's energies favour large dipoles more than r²SCAN's do, so it probably exaggerates differences between layers. The slab's free faces can set its gap. The melt's height is fixed by an assumed volume for each oxide, which the added thickness mostly repeats.", "note": "This is one small glass. Its step scatters from glass to glass by 0.6 to 1.2 V, depending on the layer, so only the mean of many is a prediction. A state's shares are of its weight inside VASP's PAW spheres, and another division would give other shares.", "zero_of_the_shifts": "The blank only adds HfO₂ to HfO₂, which should shift nothing, yet its vacuum step lies 0.26 ± 0.05 V from that of the stack with no layer, for an unknown cause. So the zero of these shifts is unsure by about that much, and those from the blank were mostly more negative than the measured ones.", "threshold_shift_of_all_cells_V": {"mean": -0.483, "standard_error": 0.062, "cells": 123, "mean_from_the_stack_with_no_layer": -0.203}, "r2SCAN": {"vacuum_step_hafnia_less_silica_eV": -1.464, "slab_gap_eV": 1.491, "highest_filled_state_shares": {"O": 0.86, "Si": 0.0, "Hf": 0.05, "Ce": 0.08, "Eu": 0.01}, "lowest_empty_state_shares": {"O": 0.01, "Si": 0.0, "Hf": 0.0, "Ce": 0.99, "Eu": 0.0}, "threshold_shift_V": -0.441, "largest_force_left_eV_per_angstrom": 0.118, "dopants": {"Ce": {"effective_coordination_number": 4.72, "oxygen_bond_angstrom": 2.202, "share_of_its_oxygens_on_Si": 0.5, "share_of_its_oxygens_on_Hf": 0.42}, "Eu": {"effective_coordination_number": 5.28, "oxygen_bond_angstrom": 2.295, "share_of_its_oxygens_on_Si": 0.7, "share_of_its_oxygens_on_Hf": 0.3}}, "Si_O_Si_bridges": 39, "oxygens_on_one_Si": 18, "O_O_bonds": 0}, "structure_from_the_learned_potentials": {"cell_angstrom": [10.5, 10.5, 30.0], "elements": "O O O O O Si O Si O O O O Si O Si O Si O Si O O O O Si O Si Si Si O Si O O O Si O Si Si O Si Si O O Si O O Si O Si O O O O O O O Si Si O O O O Si O O O O O O Si O O Si O Hf O O O O Hf Hf O O Hf O O Hf O O Hf O Hf O O O O O Hf O Hf O O O O O O O Hf O O O Hf Hf Hf O O Hf O Hf Hf O O O Hf Hf Hf O O O O O O Hf Hf Hf O O Hf O O O O O O Hf Ce O O Ce O O O O O Ce O Ce Ce Eu O O O O Eu O O O Ce", "tags": "00010111010101100110000000010110111000000010110111001100010111111011110112222121121122112121222212112222122121122112121222111122211211121111121211111111111111111111111", "positions_angstrom": [[1.98, 3.914, 8.168], [7.871, 2.614, 8.286], [5.545, 5.747, 6.79], [4.479, 6.819, 9.425], [4.013, 0.08, 6.21], [3.264, 10.15, 12.324], [3.315, 4.865, 10.64], [3.043, 7.462, 16.991], [9.98, 6.447, 5.408], [9.917, 3.037, 12.361], [4.756, 4.007, 8.557], [3.865, 0.76, 15.094], [0.583, 4.335, 8.897], [6.108, 8.548, 10.734], [5.017, 10.427, 15.958], [0.914, 9.46, 9.147], [7.845, 2.907, 6.671], [2.051, 9.54, 13.227], [1.962, 0.092, 9.776], [8.814, 4.104, 6.15], [8.344, 1.584, 5.835], [6.611, 7.559, 8.467], [1.002, 4.284, 5.754], [5.262, 9.753, 6.826], [1.362, 9.98, 6.634], [8.335, 0.04, 6.358], [10.143, 5.045, 6.248], [8.787, 3.29, 13.544], [5.351, 8.254, 6.202], [5.147, 8.267, 13.806], [0.072, 6.712, 14.738], [2.798, 0.661, 8.461], [2.947, 8.035, 18.564], [7.32, 8.081, 11.723], [3.54, 1.289, 12.63], [9.176, 7.733, 6.046], [5.084, 4.227, 6.988], [10.095, 8.07, 7.343], [2.203, 3.553, 6.58], [0.196, 9.522, 7.699], [6.27, 3.27, 6.42], [4.989, 9.603, 8.413], [4.035, 2.044, 14.07], [9.394, 0.018, 7.613], [8.609, 1.46, 10.597], [2.022, 5.722, 11.203], [2.123, 1.965, 6.275], [4.653, 5.186, 9.78], [2.86, 3.151, 14.301], [5.894, 4.964, 10.807], [6.756, 10.362, 6.697], [8.835, 9.25, 5.429], [4.592, 9.376, 12.772], [6.686, 8.011, 13.261], [10.26, 2.956, 9.07], [2.582, 0.539, 6.862], [6.294, 7.138, 6.92], [7.637, 4.245, 12.81], [7.734, 7.048, 6.239], [4.443, 10.27, 17.44], [8.322, 4.174, 10.29], [7.429, 4.974, 11.357], [7.842, 6.554, 11.459], [2.466, 8.441, 15.825], [1.154, 1.069, 10.822], [10.331, 5.324, 7.851], [1.763, 5.118, 12.721], [0.819, 5.08, 10.299], [8.746, 2.744, 9.632], [5.389, 2.863, 14.136], [3.7, 4.014, 6.172], [5.412, 8.217, 9.317], [9.208, 0.882, 17.116], [1.765, 7.34, 23.064], [5.263, 0.657, 24.592], [0.015, 0.97, 22.766], [5.262, 3.464, 24.53], [8.817, 4.824, 20.64], [8.766, 2.09, 23.059], [8.241, 0.389, 15.546], [3.1, 0.127, 19.915], [1.763, 0.657, 24.587], [9.024, 1.098, 19.096], [0.818, 1.366, 13.73], [5.267, 8.717, 24.538], [5.266, 7.341, 23.068], [1.739, 2.404, 20.919], [5.508, 9.843, 20.04], [3.516, 10.006, 24.163], [1.767, 7.815, 20.866], [0.017, 10.008, 24.162], [6.837, 5.938, 15.126], [3.515, 0.972, 22.772], [8.766, 5.905, 24.589], [5.26, 5.904, 24.592], [7.019, 8.749, 22.587], [1.773, 1.363, 19.043], [0.015, 6.224, 22.77], [3.557, 3.89, 20.483], [7.17, 1.988, 19.007], [1.764, 5.904, 24.585], [3.515, 6.224, 22.769], [1.761, 3.464, 24.524], [7.014, 6.225, 22.777], [7.866, 8.996, 16.117], [3.508, 3.494, 22.575], [0.012, 4.753, 24.154], [5.237, 2.315, 20.907], [0.015, 8.744, 22.584], [8.722, 7.477, 20.934], [8.747, 6.149, 18.996], [3.511, 4.754, 24.156], [5.264, 2.09, 23.063], [8.878, 2.258, 20.915], [9.722, 9.885, 14.455], [7.016, 10.007, 24.168], [3.526, 5.478, 19.14], [1.764, 2.089, 23.056], [6.924, 8.496, 20.434], [1.768, 8.715, 24.533], [8.764, 3.466, 24.528], [0.01, 3.495, 22.571], [1.654, 6.336, 19.212], [0.052, 3.748, 20.477], [10.289, 8.823, 20.465], [5.238, 4.246, 17.031], [7.013, 3.498, 22.577], [7.015, 0.975, 22.778], [8.767, 8.716, 24.541], [0.035, 2.49, 18.884], [5.157, 7.533, 20.968], [7.013, 4.755, 24.161], [7.14, 3.57, 20.379], [3.629, 8.802, 20.381], [7.334, 4.696, 18.646], [8.77, 0.658, 24.589], [5.47, 5.661, 18.421], [5.462, 4.737, 20.348], [1.707, 4.957, 20.744], [8.437, 9.836, 19.965], [6.927, 7.224, 18.886], [3.524, 8.748, 22.582], [6.338, 0.831, 16.032], [8.766, 7.343, 23.069], [5.114, 1.165, 18.943], [3.408, 2.651, 18.88], [4.226, 6.938, 13.887], [1.351, 10.467, 15.347], [3.113, 9.937, 10.729], [5.267, 9.014, 15.225], [0.099, 5.033, 18.711], [4.515, 6.791, 16.873], [0.339, 0.015, 19.622], [1.558, 2.904, 12.493], [9.445, 3.934, 14.85], [9.623, 0.484, 12.224], [8.527, 7.413, 15.103], [0.108, 5.085, 16.284], [10.426, 7.565, 18.987], [8.992, 6.278, 16.959], [1.91, 6.242, 17.091], [8.319, 1.716, 13.843], [1.955, 7.293, 13.663], [8.534, 9.133, 11.804], [1.652, 0.956, 17.064], [2.084, 7.272, 11.465], [5.161, 4.913, 15.092]]}, "structure_after_r2SCAN": {"cell_angstrom": [10.5, 10.5, 30.0], "elements": "O O O O O Si O Si O O O O Si O Si O Si O Si O O O O Si O Si Si Si O Si O O O Si O Si Si O Si Si O O Si O O Si O Si O O O O O O O Si Si O O O O Si O O O O O O Si O O Si O Hf O O O O Hf Hf O O Hf O O Hf O O Hf O Hf O O O O O Hf O Hf O O O O O O O Hf O O O Hf Hf Hf O O Hf O Hf Hf O O O Hf Hf Hf O O O O O O Hf Hf Hf O O Hf O O O O O O Hf Ce O O Ce O O O O O Ce O Ce Ce Eu O O O O Eu O O O Ce", "tags": "00010111010101100110000000010110111000000010110111001100010111111011110112222121121122112121222212112222122121122112121222111122211211121111121211111111111111111111111", "positions_angstrom": [[1.98, 3.914, 8.168], [7.871, 2.614, 8.286], [5.545, 5.747, 6.79], [4.457, 6.827, 9.396], [4.013, 0.08, 6.21], [3.225, 10.129, 12.266], [3.3, 4.885, 10.624], [2.978, 7.52, 16.908], [9.98, 6.447, 5.408], [9.924, 3.08, 12.302], [4.756, 4.007, 8.557], [3.846, 0.726, 14.992], [0.583, 4.335, 8.897], [6.088, 8.552, 10.715], [5.004, 10.396, 15.859], [0.914, 9.46, 9.147], [7.845, 2.907, 6.671], [1.946, 9.594, 13.121], [1.966, 0.081, 9.752], [8.814, 4.104, 6.15], [8.344, 1.584, 5.835], [6.611, 7.559, 8.467], [1.002, 4.284, 5.754], [5.262, 9.753, 6.826], [1.362, 9.98, 6.634], [8.335, 0.04, 6.358], [10.143, 5.045, 6.248], [8.746, 3.258, 13.451], [5.351, 8.254, 6.202], [5.107, 8.202, 13.76], [-0.019, 6.659, 14.672], [2.798, 0.661, 8.461], [2.843, 8.107, 18.461], [7.3, 8.062, 11.679], [3.535, 1.256, 12.539], [9.176, 7.733, 6.046], [5.084, 4.227, 6.988], [10.095, 8.07, 7.343], [2.203, 3.553, 6.58], [0.196, 9.522, 7.699], [6.27, 3.27, 6.42], [4.989, 9.603, 8.413], [4.028, 2.004, 13.964], [9.394, 0.018, 7.613], [8.614, 1.464, 10.594], [2.007, 5.736, 11.18], [2.123, 1.965, 6.275], [4.637, 5.195, 9.757], [2.873, 3.127, 14.202], [5.866, 4.979, 10.795], [6.756, 10.362, 6.697], [8.835, 9.25, 5.429], [4.503, 9.299, 12.747], [6.634, 7.952, 13.196], [10.26, 2.956, 9.07], [2.582, 0.539, 6.862], [6.294, 7.138, 6.92], [7.604, 4.236, 12.752], [7.734, 7.048, 6.239], [4.431, 10.245, 17.34], [8.306, 4.185, 10.245], [7.408, 4.976, 11.306], [7.843, 6.547, 11.405], [2.426, 8.507, 15.731], [1.17, 1.068, 10.793], [10.331, 5.324, 7.851], [1.773, 5.118, 12.698], [0.807, 5.055, 10.309], [8.745, 2.746, 9.623], [5.389, 2.809, 14.024], [3.7, 4.014, 6.172], [5.396, 8.219, 9.298], [9.149, 0.936, 16.988], [1.639, 7.415, 22.886], [5.137, 0.732, 24.414], [-0.111, 1.046, 22.587], [5.136, 3.54, 24.352], [8.694, 4.885, 20.501], [8.64, 2.165, 22.881], [8.207, 0.395, 15.433], [2.978, 0.19, 19.746], [1.637, 0.733, 24.409], [8.908, 1.171, 18.96], [0.809, 1.416, 13.655], [5.141, 8.793, 24.36], [5.14, 7.416, 22.89], [1.605, 2.469, 20.766], [5.373, 9.922, 19.95], [3.39, 10.081, 23.985], [1.64, 7.887, 20.713], [-0.109, 10.083, 23.983], [6.741, 5.937, 15.06], [3.389, 1.047, 22.594], [8.64, 5.98, 24.411], [5.134, 5.979, 24.413], [6.893, 8.824, 22.408], [1.643, 1.437, 18.932], [-0.111, 6.299, 22.592], [3.432, 3.968, 20.327], [7.062, 2.045, 18.859], [1.638, 5.979, 24.407], [3.389, 6.3, 22.591], [1.635, 3.54, 24.346], [6.888, 6.3, 22.598], [7.89, 9.028, 15.978], [3.382, 3.569, 22.396], [-0.114, 4.829, 23.976], [5.115, 2.384, 20.744], [-0.111, 8.82, 22.405], [8.6, 7.554, 20.767], [8.633, 6.217, 18.887], [3.385, 4.829, 23.978], [5.138, 2.165, 22.884], [8.762, 2.325, 20.752], [9.752, 9.94, 14.346], [6.89, 10.082, 23.99], [3.416, 5.565, 19.032], [1.638, 2.164, 22.878], [6.802, 8.582, 20.277], [1.642, 8.791, 24.355], [8.638, 3.541, 24.35], [-0.116, 3.57, 22.393], [1.552, 6.417, 19.113], [-0.065, 3.822, 20.327], [10.16, 8.894, 20.294], [5.102, 4.285, 16.965], [6.887, 3.574, 22.398], [6.889, 1.05, 22.6], [8.641, 8.792, 24.363], [-0.084, 2.57, 18.729], [5.045, 7.594, 20.796], [6.887, 4.83, 23.982], [7.03, 3.631, 20.216], [3.526, 8.884, 20.256], [7.225, 4.768, 18.515], [8.644, 0.734, 24.411], [5.369, 5.736, 18.314], [5.346, 4.778, 20.189], [1.594, 5.023, 20.614], [8.317, 9.89, 19.772], [6.824, 7.291, 18.752], [3.398, 8.823, 22.404], [6.318, 0.816, 15.892], [8.64, 7.419, 22.891], [4.981, 1.242, 18.815], [3.266, 2.727, 18.75], [4.187, 6.876, 13.845], [1.295, 10.518, 15.266], [3.114, 9.898, 10.675], [5.271, 8.972, 15.16], [-0.004, 5.124, 18.64], [4.446, 6.854, 16.796], [0.209, 0.101, 19.491], [1.562, 2.921, 12.381], [9.329, 3.858, 14.807], [9.652, 0.439, 12.171], [8.425, 7.324, 15.017], [0.046, 5.0, 16.253], [10.316, 7.64, 18.829], [8.89, 6.264, 16.864], [1.841, 6.307, 16.988], [8.298, 1.671, 13.693], [1.87, 7.313, 13.642], [8.523, 9.092, 11.794], [1.641, 1.054, 16.958], [2.021, 7.29, 11.402], [5.077, 4.847, 14.992]]}, "run_times": ["melt and quench of 2 cells with the learned potential PET-MAD, 64 runs (167 atoms): 2,068 to 5,262 s each on 4 vCPUs (AMD EPYC, Intel Xeon).", "r²SCAN relaxation in VASP, 128 runs (167 atoms): 1,281 to 13,931 s each on 16 vCPUs (AMD EPYC, Intel Xeon).", "HSE06 single point in VASP, 4 runs (167 atoms): 1,666 to 3,541 s each on 16 vCPUs (AMD EPYC, Intel Xeon)."]}